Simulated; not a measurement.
{"subject": "Diffusion of one Cu adatom on Rh(111) with a quarter monolayer of C", "series": ["Adatoms on Rh(111) with a quarter monolayer of C, in which the adatom changes", "Cu adatoms on Rh(111), with a quarter monolayer of an adsorbate, in which the adsorbate changes"], "substrate": "The cell has Rh₆₄C₄ and one adatom, in 10.69 × 10.69 Å at 60°, and is 23.4 Å high. It was cut from the fcc crystal (a = 3.780 Å in PBEsol), with close-packed rows along x, and its lowest 32 atoms are held. The added element's arrangement is a chosen model, p(2×2) and begun in the fcc hollows, and wasn't compared with others, such as mixed, clustered or misfitted ones. The clean slab was relaxed in each semilocal method, also from one random shake, which found nothing lower by over 0.02 eV. No other reconstruction was tried, whatever the real face does.", "method": {"PBEsol": "Plane-wave PAW in the DFT code, with a cutoff of 420 eV (the middle of a smooth one), 3 × 3 k-points centred on Γ, Gaussian smearing of 0.15 eV extrapolated to zero, and a dipole correction. Sites and saddles were run without spin, unless a test of each found a lower magnetic state. Each site and saddle is converged to 0.03 eV/Å on DFT's own forces, and each saddle's DFT curvature along its path is negative or nearly zero, unless a doubt says otherwise. Forces had an SCF tolerance of 1e-6 eV an atom, which is looser than the default. Each energy had the default, and the program's search for lower electronic states. In a magnetic slab that search keeps the order of the slab's moments.", "r²SCAN+rVV10": "Converged in the same way at its own lattice constant (+0.2%), with a cutoff of 450 eV. Its points began at PBEsol's, and it had no search of its own for other sites or paths.", "RPBE": "Converged in the same way at its own lattice constant (+1.9%), with a cutoff of 420 eV. Its points began at PBEsol's, and it had no search of its own for other sites or paths.", "search": "The learned potential PET-MAD-S v1.6.0 and then PET-OMAD-S v1.0.0, corrected to this case's 17 PBEsol points, proposed the structures. From 9 unlike places it found 2 sites and traced 3 paths between sites. Exchange with the surface's atoms isn't covered. Every energy here is DFT's, but which sites a saddle joins, and the stability of each point in other directions, rest on that corrected potential.", "left_out": "The energies have no zero-point or thermal part, and no spin–orbit coupling. The cell is neutral, and the surface has no defects but those named."}, "known_errors": ["No measurement on a strained, capped, alloyed or partly covered metal was compared. Against 87 measured barriers on flat faces, mostly of metals, r²SCAN+rVV10's median error is 26% (0.08 eV), more often too high than too low, which misses our mark of 20%. Between cases that share an adatom or a substrate and differ by over 0.1 eV, it has the right order in 169 of 186 pairs, with a mean error of 47% of the mean difference. The measurements have errors too, and those of different laboratories sometimes differ severalfold. On the 67 that all three have, the median errors are 25% in r²SCAN+rVV10, 26% in PBEsol and 19% in RPBE.", "Against 26 measured adsorption energies of metal atoms, nearly all on metals, r²SCAN+rVV10's median error is 26% (0.53 eV; always guessing the measured median gives 15%), and it binds too strongly in 21. That misses our mark of 10%.", "A harder search from other starts, begun on another potential, was made for 24 random cases of this sort. It changed none of 31 barriers by over 0.03 eV, and 2 more had a value in only one of the searches. Rearranged structures are only met by chance, and it met one over 0.1 eV below the usual search's lowest in 1 of those cases. In one its lowest site was 1.6 eV (20%) higher.", "In 15 random cases on flat metals, two more layers with a finer k-mesh and more vacuum changed barriers by a mean of 0.01 eV (2% of their mean size) and at most 0.03 eV, and adsorption energies by a mean of 0.04 eV (1% or less of their mean size) and at most 0.14 eV. In 1 case the larger cell gave no barrier. In one more the two cells' lowest sites were unlike structures, 2.8 eV apart.", "In 11 random cases on flat metals, a wider cell changed barriers by a mean of 0.01 eV (3% of their mean size) and at most 0.07 eV, and adsorption energies by a mean of 0.04 eV (1% of their mean size) and at most 0.11 eV. In one more the two cells' lowest sites were unlike structures, 1.1 eV apart."], "meanings": "An adsorption energy is from the clean slab and the free atom, and is negative where the atom binds. A barrier for hopping is the highest saddle on the lowest route that was found from the adatom's lowest site to a copy of it, less that site's energy. A structure counts as rearranged, and not as a site, if an atom of the slab has left its place, or if the adatom lies over 2 Å below where it would touch the slab from above (by covalent radii). The capping C isn't counted in that height, so a site may lie between the caps or under them. At a site the C may have moved to the next hollow, but not off the slab.", "doubts": ["Some of these results are doubtful; see the notes after them."], "energies_eV": {"barrier for hopping, in the easiest direction": {"PBEsol": 0.443, "r²SCAN+rVV10": 0.391, "RPBE": 0.334}, "adsorption energy": {"PBEsol": -3.586, "r²SCAN+rVV10": -3.58, "RPBE": -2.66}}, "agreement_between_methods": ["The barrier for hopping spans 0.109 eV among these 3 methods, or 28% of their mean size.", "The adsorption energy spans 0.926 eV among these 3 methods, or 28% of their mean size.", "They agree on the sign of each energy that more than one of them gives."], "rates_per_second": {"about": "At 25, 100, 250 and 400 °C, for crossing one copy of that saddle from the site that its barrier counts from, by transition-state theory with no tunnelling or recrossing. Every method takes PBEsol's prefactors, which treat the adatom alone, on a held slab, as a quantum harmonic oscillator. The prefactors haven't been checked against measurements, and an error of 0.1 eV in a barrier changes a rate 49-fold at 25 °C and 5.6-fold at 400 °C.", "hopping, in the easiest direction": {"prefactor": "3.1e12, 3.1e12, 3.1e12, 3.1e12 (from vibrations of 2.1, 4.3 and 6.8 THz at the site, and 3.3 and 6.1 THz across the saddle)", "PBEsol": "1.0e5, 3.2e6, 1.7e8, 1.5e9", "r²SCAN+rVV10": "7.7e5, 1.6e7, 5.3e8, 3.6e9", "RPBE": "7.1e6, 9.6e7, 1.9e9, 9.7e9", "fastest_over_slowest": "70, 30, 11, 6.5"}}, "routes_in_PBEsol": {"barrier for hopping, in the easiest direction": "Routes of this height span the whole plane. On the corrected potential one of them has 2 moves, of 2.7 and 2.7 Å, and advances by (-5.3, 0.0) Å."}, "sites_and_saddles_in_PBEsol": {"lowest site": {"place": "an hcp hollow (above an atom of the second layer)", "nearest_neighbours_A": "1 C at 1.90, 1 Rh at 2.49, 1 Rh at 2.56, 1 Rh at 2.57", "height_over_the_clean_slab's_outermost_atom_A": 0.93, "most_displaced_atom_of_the_slab": "C, by 0.13 Å", "adatom's_Bader_charge_e": 0.41, "adatom's_Hirshfeld_moment_muB": 0.0, "change_in_the_work_function_eV": -0.54, "atoms_around_the_adatom_A": "Cu 0.00 0.00 0.00; C 1.50 -0.86 -0.80; Rh -1.21 0.71 -2.06; Rh 0.13 -1.66 -1.95; Rh 1.51 0.73 -1.95; Rh -2.47 -1.64 -1.91; Rh 0.19 2.97 -1.91; Rh 2.84 -1.63 -1.91; C -3.87 -0.85 -0.92; C -1.19 3.79 -0.92; Rh 0.13 -0.07 -4.19"}, "saddle of the hop": {"energy_over_the_lowest_site_eV": 0.443, "place": "a bridge", "nearest_neighbours_A": "2 Rh at 2.41", "height_over_the_clean_slab's_outermost_atom_A": 0.95, "most_displaced_atom_of_the_slab": "Rh, by 0.08 Å", "adatom's_Bader_charge_e": 0.31, "adatom's_Hirshfeld_moment_muB": 0.0, "change_in_the_work_function_eV": -0.59, "adatom's_rough_share_of_the_motion_along_the_path": 0.96, "atoms_around_the_adatom_A": "Cu 0.00 0.00 0.00; Rh -1.35 -0.07 -1.99; Rh 1.35 -0.07 -1.99; C 2.70 0.74 -0.90; C -2.70 0.74 -0.90; Rh 0.00 -2.29 -1.88; Rh 0.00 2.26 -2.05; C 0.00 -3.91 -0.93; Rh -2.68 2.32 -1.94; Rh 2.68 2.32 -1.94; Rh -2.69 -2.37 -2.08; Rh 2.69 -2.37 -2.08"}, "other site 1": {"energy_over_the_lowest_site_eV": 0.335, "place": "an hcp hollow (above an atom of the second layer)", "nearest_neighbours_A": "3 Rh at 2.47", "height_over_the_clean_slab's_outermost_atom_A": 0.96, "most_displaced_atom_of_the_slab": "C, by 0.05 Å", "adatom's_Bader_charge_e": 0.29, "adatom's_Hirshfeld_moment_muB": 0.0, "change_in_the_work_function_eV": -0.61, "atoms_around_the_adatom_A": "Cu 0.00 0.00 0.00; Rh -1.32 0.76 -1.95; Rh 1.32 0.76 -1.95; Rh 0.00 -1.53 -1.95; C 2.71 1.57 -0.93; C -2.71 1.57 -0.93; C 0.00 -3.13 -0.93; Rh 0.00 3.09 -2.09; Rh 2.68 -1.55 -2.09; Rh -2.68 -1.55 -2.09"}}, "clean_surface": {"work_function_eV": {"PBEsol": 5.7, "r²SCAN+rVV10": 5.7, "RPBE": 5.46}, "top_layer's_d_band_centre_from_the_Fermi_level_eV": {"PBEsol": {"Rh": -1.94}}, "largest_Hirshfeld_moment_of_an_atom_muB": {"PBEsol": 0.0, "r²SCAN+rVV10": 0.65, "RPBE": 0.0}}, "free_atom": {"moment_muB": {"PBEsol": 1.0, "r²SCAN+rVV10": 1.0, "RPBE": 1.0}}, "notes_on_the_results": {"doubts": ["The clean slab is magnetic in r²SCAN+rVV10 (up to 0.65 μB on an atom), but not in PBEsol and RPBE. That magnetism may be an error of the functional, which its values then carry."]}, "run_times": ["r²SCAN+rVV10 relaxation of a bulk metal in the DFT code (1 atoms): 9 s on 8 vCPUs (AMD EPYC).", "r²SCAN+rVV10 relaxation of a clean slab (68 atoms): 1,146 s on 16 vCPUs (AMD EPYC).", "PBEsol relaxation of a bulk metal in the DFT code (1 atoms): 8 s on 8 vCPUs (AMD EPYC).", "PBEsol relaxation of a clean slab, 2 runs (68 atoms): 82 to 640 s each on 16 vCPUs (Intel Xeon).", "search for sites and paths on the learned potential PET-MAD-S v1.6.0 (69 atoms): 132 s on 8 vCPUs (Intel Xeon).", "PBEsol single points that steer the search in the DFT code, 2 runs (69 atoms): 129 to 134 s each on 16 vCPUs (AMD EPYC, AMD EPYC 9755).", "search for sites and paths on the learned potential PET-OMAD-S v1.0.0, corrected to the DFT points so far, 3 runs (69 atoms): 85 to 147 s each on 8 vCPUs (AMD EPYC, Intel Xeon).", "PBEsol points that settle a minimum, and its search for lower states, in the DFT code, 2 runs (69 atoms): 196 to 321 s each on 16 vCPUs (AMD EPYC, Intel Xeon).", "PBEsol points that settle a saddle, and its search for lower states, in the DFT code, 3 runs (69 atoms): 275 to 715 s each on 16 vCPUs (AMD EPYC, Intel Xeon).", "PBEsol single point of a clean slab, with the search for lower states, in the DFT code (68 atoms): 219 s on 16 vCPUs (AMD EPYC).", "PBEsol states of a free atom in the DFT code (1 atoms): 11 s on 8 vCPUs (AMD EPYC).", "PBEsol single points for the adatom's vibrations in the DFT code, 2 runs (69 atoms): 302 to 310 s each on 16 vCPUs (AMD EPYC 9755).", "r²SCAN+rVV10 single point of a clean slab, with the search for lower states, in the DFT code (68 atoms): 411 s on 16 vCPUs (AMD EPYC).", "r²SCAN+rVV10 states of a free atom in the DFT code (1 atoms): 31 s on 8 vCPUs (AMD EPYC).", "r²SCAN+rVV10 points that settle a minimum, and its search for lower states, in the DFT code (69 atoms): 738 s on 16 vCPUs (Intel Xeon).", "r²SCAN+rVV10 points that settle a saddle, and its search for lower states, in the DFT code, 2 runs (69 atoms): 938 to 1,089 s each on 16 vCPUs (AMD EPYC 9755, Intel Xeon Platinum 8488C).", "RPBE relaxation of a bulk metal in the DFT code (1 atoms): 8 s on 8 vCPUs (AMD EPYC).", "RPBE relaxation of a clean slab, 2 runs (68 atoms): 82 to 278 s each on 16 vCPUs (AMD EPYC, Intel Xeon).", "RPBE single point of a clean slab, with the search for lower states, in the DFT code (68 atoms): 262 s on 16 vCPUs (AMD EPYC).", "RPBE states of a free atom in the DFT code (1 atoms): 11 s on 8 vCPUs (AMD EPYC).", "RPBE points that settle a minimum, and its search for lower states, in the DFT code (69 atoms): 364 s on 16 vCPUs (Intel Xeon).", "RPBE points that settle a saddle, and its search for lower states, in the DFT code, 2 runs (69 atoms): 335 to 972 s each on 16 vCPUs (AMD EPYC, Intel Xeon)."]}